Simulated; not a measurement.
{"formula": "TiTaRh", "space_group": "Cmcm", "property": "plasma frequency and Fermi velocity", "method": {"name": "r²SCAN", "program": "The DFT code and BoltzTraP2 26.3.1", "known_error": "In our tests on 28 metals, its plasma frequencies missed the measured ones by 13% in the median and were mostly too high, most of all in the magnets Fe and FeSn, at 1.7 and 2.6 times the measured."}, "notes": ["BoltzTraP2 interpolated the bands from 936 irreducible k-points. The sums over the Fermi surface are at 300 K, without spin–orbit coupling. The plasma frequency is Drude's, unscreened. All electrons are taken to have one mean free path λ, which isn't calculated. Correlations that make electrons heavier are left out."], "structure": {"cell": {"a": 3.273, "b": 13.267, "c": 4.388}, "sites": [["Ti", "4c", 0, 0.0788, 0.25], ["Ta", "4c", 0, 0.7532, 0.25], ["Rh", "4c", 0, 0.4206, 0.25]], "relaxed_in": "r²SCAN", "starting_structure": "a calculated one from the Alexandria database"}, "values": {"plasma_frequency_eV": 4.32, "rms_fermi_velocity_1e5_m_per_s": 3.63, "resistivity_times_mean_free_path_1e-16_ohm_m2": 10.7, "lowest_plasma_frequency_eV": 3.84, "highest_plasma_frequency_eV": 4.96, "resistivity_times_mean_free_path_along_best_axis_1e-16_ohm_m2": 7.98, "resistivity_times_mean_free_path_along_worst_axis_1e-16_ohm_m2": 13.7}, "ground_state": {"method": "r²SCAN", "program": "dft", "energy_above_hull_meV_per_atom": 53, "magnetic_order": "none"}, "notes_on_the_results": {"notes": ["The plasma frequency is 4.96 eV along a, 4.07 along c and 3.84 along b, with a root mean square of 4.32. On their own k-mesh, these sums have 0.86 states per eV and atom at the Fermi level.", "The resistivity times λ is 7.98 × 10⁻¹⁶ Ω m² along a, 12.3 along b and 13.7 along c, with a harmonic mean of 10.7."]}, "run_times": {"this_property": ["r²SCAN single point with band energies, 3 runs (6 atoms, 450 k-points): from 14 s (bands at 156 k-points) to 18 s (bands at 320 k-points) on 4 vCPUs (AMD EPYC), summing to 50 s.", "r²SCAN single point with band energies, 2 runs (6 atoms, 450 k-points): 8 s (bands at 375 k-points) and 12 s (bands at 936 k-points) on 16 vCPUs (AMD EPYC).", "BoltzTraP2, band interpolation and Boltzmann transport, 3 runs (6 atoms, 7 bands): from 5 s (156 irreducible k-points) to 9 s (936 irreducible k-points) on 4 vCPUs (AMD EPYC), summing to 20 s.", "Together these used 10 vCPU-minutes."]}}